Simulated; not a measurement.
{"property": "core-level binding energies and their shifts (XPS)", "surface": "Si(100)-(2×1), with one OH and one H on each dimer, and every OH on the same side of the row", "species": "What this step leaves on the surface.", "step": "Later ligand exchange, on Si(100)-(2×1), with one OH and one H on each dimer, and every OH on the same side of the row: first MoO₂Cl₂ binds at O–H and loses Cl as HCl; and in this step the grafted group loses Cl as HCl to another O–H", "equation": "O–H* + O–MoO₂Cl* → (O)₂MoO₂* + HCl", "notation": "A star marks what is bound to the surface. The atoms before a grafted atom count the surface's hydrogens that its ligands have taken, and it may be bonded to more.", "molecules": ["MoO₂Cl₂, dichlorodioxomolybdenum", "HCl, hydrogen chloride"], "structure_from": "r²SCAN+rVV10 in our DFT code relaxed it, after a search with a learned potential. In that functional the step's energy is +0.77 eV, where a negative one is downhill. That doesn't show that the step occurs, and the product may have lower forms.", "series": ["Core levels after a step on several surfaces: first MoO₂Cl₂ binds at X–H and loses Cl as HCl; and in this step the grafted group loses Cl as HCl to another X–H, changing the surface", "Core levels after a step on Si(100)-(2×1), with one OH and one H on each dimer, and every OH on the same side of the row: MoO₂Cl₂ loses one Cl after another, the first as it arrives from the gas, changing the number of ligands already lost"], "slab": "The slab was cut from the bulk crystal, with 7 atomic layers and an H-capped back. The lowest 2 layers and their H are held. The best arrangements from annealing with the learned potential PET-MAD-S were at most 0.01 eV lower in DFT. Here its cell has 56 Si, 6 O, 22 H and Mo in all, on 1.18 nm², which makes 0.85 of the added species per nm². The clean face is metastable, as a rearranged form of a slab of 84 atoms lies about 0.8 eV lower in r²SCAN+rVV10.", "definition": "A binding energy is the energy that takes one electron out of that atom's core shell, with the other electrons relaxed and the nuclei held, as in the main line of an X-ray photoelectron spectrum (XPS). It counts from the clean face's vacuum level, with the substrate's own lines held where they are on the clean face, as spectra are aligned in practice. A measured spectrum counts from the sample's Fermi level, and so lies several eV lower, so it's the distances between the lines here, the substrate's included, that compare with one. A shift is this line less the other, so that a positive one is a higher binding energy. Its initial-state part is the change in the depth of the shell's Kohn–Sham level without a hole, and its final-state part is the rest, which is negative where the hole is better screened. Satellites, multiplets and vibrations are left out.", "method": "Plane-wave PAW DFT in VASP 6.6.1, in r²SCAN, HSE06 and PBEsol, all on that one structure, with a cutoff of 450 eV, real-space projectors, Gaussian smearing of 0.05 eV, a shifted 2×2 mesh, and the Coulomb kernel cut off across the vacuum. The PAW files are Si_GW, O, H and Mo_sv. Each energy is the difference of two self-consistent total energies, with and without the hole (ΔSCF). The hole is spherical and has no spin, and the rest of the core is frozen. The runs have no spin. The electron leaves the slab. Our own classical correction turns the thin slab, with a hole in every cell, into a thick solid with one hole. It treats the hole as a charge in a layered dielectric (after Komsa and Pasquarello, Phys. Rev. Lett. 110, 095505, 2013), whose permittivity is the slab's own answer to a field in r²SCAN. With a hole the bands' fillings are held, with few or no empty bands, so VASP's warnings of too few bands and of their order are expected. The energy is minimised until a step gains under 3 meV, or for at most 16 steps (twice, if those still gain over 30), in PBEsol from the ground state's orbitals, and then in each other functional from the last one's. That aims at the state which grows out of the ground state, though where the hole pulls an empty level down, electrons can drift into it. HSE06 took one point of that mesh, plus r²SCAN's change from there to the whole mesh. Charges are Bader's, from critic2, and count the hole's own. They're only a rough guide to a shift, since a hole makes its atom's basin swell, and the border between two atoms of one element moves easily. So a species' gain of Bader electrons overstates what the hole draws from the slab, most of all where its atom is bonded to the surface. A bond here is a distance within about 0.4 Å of the sum of two covalent radii.", "scale": "", "known_errors": "Our lab check was on bare and ended faces of Si, Ge, diamond and SiC, small organic molecules on Si and Ge, and bare III–V faces. r²SCAN missed 31 measured shifts between two lines of one element in one sample by 0.12 eV on average, or 25% of their mean size (HSE06 by 0.12 eV and PBEsol by 0.14 eV), and by 0.6 at most, and had the right sign in 24 of the 25 of 0.2 eV or more. It missed 6 distances between lines of unlike elements by 0.17 eV on average, or 0.06% (HSE06 by 0.16 eV and PBEsol by 0.24 eV), and by 0.3 at most. In a change of those from one species or surface to another it missed by 0.23 eV, or 25% of the changes' mean size. That met our own marks. It had no case like this one, with such a species on this sort of substrate, so these values' errors may be larger. A transition metal's own line in a compound is less sure: r²SCAN missed 6 measured shifts of Ti, Cr, Fe and Co between gases by 0.45 eV on average, or 18% (HSE06 by 0.30 eV). The scale of Mo is set in a metallic crystal, and carries over to other materials less well. On such scales r²SCAN's binding energies of gases were off from measurements by -0.1 to +0.1 eV for Sn, -1.2 to -0.3 eV for Ti, -1.1 to -0.3 eV for Cr, +0.3 to +0.4 eV for Fe and +0.2 to +0.9 eV for Co (at most 0.3%), and no other element was tested. A distance between such a line and another element's has that error too, and shifts between like compounds should be surer. On the molecules by which we chose the PAW files, r²SCAN's shifts differed on average from those of all-electron PySCF, whose whole core relaxes, by 0.17 eV for Mo (3%; 4 molecules; 0.04 eV in the final-state part alone), 0.03 eV for O (2%; 8 molecules; 0.05 eV in the final-state part alone) and 0.18 eV for Si (7%; 6 molecules; 0.11 eV in the final-state part alone). In tests on a few insulators and semiconductors, a line moved by 0.03 eV on average and 0.16 at most with the holes twice as far apart, at the same coverage (21 holes, in PBEsol); by 0.03 eV on average and 0.10 at most with a thicker slab (9 holes, in PBEsol); by 0.01 eV on average and 0.08 at most with a finer k-mesh (15 holes, in PBEsol); by 0.03 eV on average and 0.13 at most with a cutoff of 600 eV and exact projectors (9 holes, in r²SCAN). No shift of a surface species from a free molecule was checked against measurements, and such a one also has the error of the face's vacuum level. The lines are for this coverage, and include the field of the species in the other cells. In three PBEsol tests outside metals, a quarter of the coverage moved a line by 0.14 to 0.37 eV, or 14 to 27% of the species' change to the vacuum level. A line also depends on its structure: bonds 0.02 Å shorter moved one molecule's Hf 4f by 0.22 eV.", "substrate": {"about": "Its own lines are of a hole on one atom near the clean slab's middle, which is only 6 Å under its outermost atoms, moved by their initial-state shifts to the mean of that element's atoms there.", "binding_energy_eV": {"Si 2p3/2": {"r²SCAN": 103.57, "HSE06": 103.68, "PBEsol": 103.71}}, "standard_deviation_of_those_atoms'_levels_in_r²SCAN_eV": {"Si": 0.15}, "electronic_permittivity_in_the_slab's_middle_in_r²SCAN": 11.3, "change_of_the_vacuum_level_from_the_clean_face's_in_r²SCAN_eV": 0.72}, "lines": [{"line": "Mo 3d5/2", "atom": "Mo1", "which_is": "Mo in MoO2, bonded to 2 O, and to 2 O of the surface", "atoms_like_it_with_itself": 1, "bond_lengths_ang": {"O": [1.68, 1.7], "surface O": [1.88, 1.89]}, "height_over_the_clean_face's_outermost_heavy_atom_ang": 0.5, "doubt": "Its energy was slow to settle, probably as electrons drifted into a level that the hole pulls down. So every functional's value may include some or all of that transfer, and a measured line may be split, or lie higher. The functionals differ by over 1 eV, which is far more than usual.", "binding_energy_eV": {"r²SCAN": 236.13, "HSE06": 236.95, "PBEsol": 235.69}, "shifts": [{"from": "free MoO2Cl2's Mo bonded to 2 O and 2 Cl", "eV": {"r²SCAN": -3.48, "HSE06": -3.32, "PBEsol": -3.46}, "initial-state_part_in_r²SCAN_eV": -1.11, "final-state_part_in_r²SCAN_eV": -2.37}], "in_r²SCAN": {"bader_charge_without_and_with_the_hole_e": [2.63, 2.31], "species'_gain_of_bader_electrons_with_the_hole": 0.83, "correction_for_the_hole's_images_already_included_eV": 2.55}}, {"line": "O 1s", "atom": "O2", "which_is": "O in MoO2, bonded to Mo", "atoms_like_it_with_itself": 2, "bond_lengths_ang": {"Mo": [1.68]}, "height_over_the_clean_face's_outermost_heavy_atom_ang": 2.2, "doubt": "Its energy was slow to settle, probably as electrons drifted into a level that the hole pulls down. So every functional's value may include some or all of that transfer, and a measured line may be split, or lie higher. ", "binding_energy_eV": {"r²SCAN": 535.15, "HSE06": 535.27, "PBEsol": 535.19}, "shifts": [{"from": "free MoO2Cl2's O bonded to Mo", "eV": {"r²SCAN": -3.24, "HSE06": -3.18, "PBEsol": -3.28}, "initial-state_part_in_r²SCAN_eV": -1.42, "final-state_part_in_r²SCAN_eV": -1.82}], "in_r²SCAN": {"bader_charge_without_and_with_the_hole_e": [-0.8, -0.51], "species'_gain_of_bader_electrons_with_the_hole": 0.53, "correction_for_the_hole's_images_already_included_eV": 2.77}}, {"line": "O 1s", "atom": "O3", "which_is": "surface O bonded to Si, and to Mo of the species", "atoms_like_it_with_itself": 2, "bond_lengths_ang": {"Si": [1.68], "species Mo": [1.88]}, "height_over_the_clean_face's_outermost_heavy_atom_ang": 0.0, "doubt": "Its energy was slow to settle, probably as electrons drifted into a level that the hole pulls down. So every functional's value may include some or all of that transfer, and a measured line may be split, or lie higher. ", "binding_energy_eV": {"r²SCAN": 535.76, "HSE06": 535.78, "PBEsol": 535.79}, "in_r²SCAN": {"bader_charge_without_and_with_the_hole_e": [-1.34, -0.83], "correction_for_the_hole's_images_already_included_eV": 2.62}}], "agreement_of_the_functionals": {"shifts_whose_sign_they_agree_on": 2, "shifts_whose_sign_they_disagree_on": 0, "their_mean_span": "0.13 eV, or 4% of the shifts' mean size"}, "clean_face's_top_atoms'_binding_energies_in_r²SCAN_eV": ["O bonded to H and Si, 0.0 Å deep: 536.60"], "structure": {"about": "In Å, with z along the outward normal. The atoms with lines are numbered, and the rest of the species and the slab's nearest atoms follow.", "cell_ang": [[10.872, 0.0, 0.0], [0.0, 10.872, 0.0], [0.0, 0.0, 23.0]], "atoms": ["Mo1 0.00 0.00 0.00", "O2 -0.17 0.15 1.67", "O3 1.75 0.46 -0.51", "O -1.07 1.09 -0.75", "Si 2.32 0.33 -2.09", "O -0.48 -1.75 -0.52", "H -3.81 1.05 -0.64", "H -1.04 3.83 -0.64", "Si -2.32 2.33 -3.25", "Si -0.32 -2.31 -2.10", "Si 0.55 -0.54 -3.40", "Si 4.06 -1.34 -2.09", "Si -4.14 1.43 -2.04", "Si -1.41 4.14 -2.05", "H 4.39 -1.70 -0.68", "Si 3.23 2.21 -3.21"]}, "run_times": ["the ground state of a slab in VASP, in PBEsol and then r²SCAN, with its answer to a field (85 atoms): 788 s on 16 vCPUs (AMD EPYC).", "the ground state of a slab in VASP, in PBEsol and then r²SCAN and then HSE06 (85 atoms): 652 s on 16 vCPUs (AMD EPYC).", "a core hole of a slab in VASP, in PBEsol and then r²SCAN, 3 runs (85 atoms): 269 to 442 s each on 16 vCPUs (AMD EPYC, Intel Xeon).", "a core hole of a slab in VASP, in PBEsol and then r²SCAN and then HSE06, 3 runs (85 atoms): 340 to 560 s each on 16 vCPUs (AMD EPYC, Intel Xeon)."]}